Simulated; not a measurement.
{"formula": "La3FeO6", "space_group": "Cmc2_1", "property": "electric field gradients and quadrupole couplings", "method": {"name": "r²SCAN+U (U = 2.5 eV on Fe)", "program": "dft", "known_error": "In our tests on 74 crystals, none a known magnet or with a U, 83 quadrupole couplings lay typically 10% from the measured ones, but small ones can be far off, and in four salts with nearly degenerate d orbitals Fe's Mössbauer splittings were mostly 1.6 to 3 times too large."}, "notes": ["The gradients are for atoms at rest. Vzz is the tensor's principal value of largest size. A coupling is the size of eQVzz/h, for the isotope's tabulated quadrupole moment Q (Stone, IAEA, INDC(NDS)-0833, 2021). A site's number counts its element's sites in the structure's order.", "The gradients are those of the magnetic state, whose order, uneven filling of the orbitals or slight distortion can give a site a gradient or an asymmetry that the structure's symmetry forbids. Where it makes a site's atoms differ, the largest is given. An NQR line leaves out the hyperfine field of that order, which would split it.", "The remaining notes are on the crystal's structure and ground state.", "In our tests on oxides, the gap in r²SCAN with a U missed measured ones by 0.5 eV on average, and was about as often too wide as too narrow.", "r²SCAN+U can choose the wrong magnetic order, or give one to a crystal that really has none."], "caution": "Some of these results are doubtful; see the notes after them.", "values": {"sites": {"La1": {"Vzz_1e21_V_per_m2": 4.27, "asymmetry": 0.8, "Vzz_axis": "along a", "isotope": "139La", "quadrupole_coupling_size_MHz": 21.3, "highest_NQR_line_MHz": 4.24}, "La2": {"Vzz_1e21_V_per_m2": -12.6, "asymmetry": 0.79, "Vzz_axis": "at 40° to its shortest bond (to O)", "isotope": "139La", "quadrupole_coupling_size_MHz": 63.0, "highest_NQR_line_MHz": 12.6}, "Fe": {"Vzz_1e21_V_per_m2": -4.37, "asymmetry": 0.53}, "O1": {"Vzz_1e21_V_per_m2": 3.53, "asymmetry": 0.03, "isotope": "17O", "quadrupole_coupling_size_MHz": 2.19, "highest_NQR_line_MHz": 0.656}, "O2": {"Vzz_1e21_V_per_m2": 1.67, "asymmetry": 0.33, "isotope": "17O", "quadrupole_coupling_size_MHz": 1.03, "highest_NQR_line_MHz": 0.303}, "O3": {"Vzz_1e21_V_per_m2": 2.84, "asymmetry": 0.17, "isotope": "17O", "quadrupole_coupling_size_MHz": 1.76, "highest_NQR_line_MHz": 0.524}, "O4": {"Vzz_1e21_V_per_m2": -1.0, "asymmetry": 0.56, "isotope": "17O", "quadrupole_coupling_size_MHz": 0.619, "highest_NQR_line_MHz": 0.176}}}, "structure": {"cell": {"a": 9.404, "b": 11.831, "c": 5.713}, "sites": [["La", "4a", 0, 0.1053, 0], ["La", "8b", 0.1937, 0.393, 0.0374], ["Fe", "4a", 0, 0.3083, 0.5729], ["O", "4a", 0, 0.2855, 0.2449], ["O", "4a", 0, 0.455, 0.7058], ["O", "8b", 0.1521, 0.2397, 0.7397], ["O", "8b", 0.1594, 0.0116, 0.2713]], "relaxed_in": "r²SCAN+U (U = 2.5 eV on Fe)", "starting_structure": "a calculated one from the Materials Project"}, "ground_state": {"method": "r²SCAN+U", "program": "dft", "energy_above_hull_meV_per_atom": 10, "magnetic_order": "ferromagnetic"}, "notes_on_the_results": {"notes": ["Where the asymmetry is near 1, Vzz's sign and axis say little."]}, "run_times": {"this_property": ["r²SCAN+U single point with electric field gradients (20 atoms, 128 k-points, spin-polarised): 30 s on 16 vCPUs (AMD EPYC)."]}}